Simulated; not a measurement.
{"formula": "ScVSbO6", "space_group": "C2/c", "property": "refractive index and optical absorption", "method": {"name": "r²SCAN+U by independent particles, moved to HSE06's gap, without excitons, local fields, phonons or spin–orbit coupling", "program": "dft", "known_error": "We have no test on magnets, and in our tests on 54 other crystals with direct gaps over 1.2 eV, it missed the refractive index measured below the gap by 3% on average."}, "notes": ["The onsets share the error of HSE06's gap. In our tests on seven magnetic oxides of Ti or V, HSE06's gap was 0.9 to 2.2 eV wider than the measured one.", "Coordinates of k are in the reciprocal axes of the conventional cell.", "The remaining notes are on the crystal's structure and ground state.", "r²SCAN+U can choose the wrong magnetic order, or give one to a crystal that really has none.", "A U can give moments to a compound with one d electron that really has none, as it does the metal SrVO₃, and VO₂, whose ions really pair.", "With a U, an order of the d orbitals can distort a crystal far more than it really does."], "caution": "Some of these results are doubtful; see the notes after them.", "structure": {"cell": {"a": 5.007, "b": 8.902, "c": 9.111, "beta": 90.72}, "sites": [["Sc", "4a", 0, 0, 0], ["V", "4e", 0, 0.3375, 0.25], ["Sb", "4e", 0, 0.664, 0.25], ["O", "8f", 0.1491, 0.4955, 0.1336], ["O", "8f", 0.1692, 0.1719, 0.1328], ["O", "8f", 0.184, 0.1754, 0.6352]], "relaxed_in": "r²SCAN+U (U = 1 eV on V)", "starting_structure": "a calculated one from the Alexandria database"}, "values": {"refractive_index_at_long_wavelengths": 2.13, "electronic_permittivity": 4.52, "refractive_index_at_589_nm": 2.22, "refractive_index_at_589_nm_by_polarisation": {"at 15° from c": 2.07, "at 16° from a": 2.27, "along b": 2.3}, "birefringence_at_long_wavelengths": 0.17, "birefringence_at_589_nm": 0.226, "abbe_number": null, "onset_of_direct_absorption_at_1_per_μm_eV": 2.77, "onset_above_band_gap_eV": 0.08, "onset_of_direct_absorption_at_10_per_μm_eV": 2.9, "direct_absorption_at_589_nm_per_μm": 0, "efficiency_of_an_ideal_solar_cell_0.5_μm_thick_by_direct_absorption_percent": 6.4}, "ground_state": {"method": "r²SCAN+U", "program": "dft", "energy_above_hull_meV_per_atom": 71, "magnetic_order": "ferromagnetic", "kind_of_order_is_decided_in_this_method": false}, "notes_on_the_results": {"notes": ["Every transition is moved up by 1.58 eV, which makes the least direct gap 2.75 eV, as in HSE06. The band gap in HSE06 is 2.68 eV, and without phonons nothing is absorbed between the two.", "The transition across r²SCAN+U's least direct gap, at a point near k = (0.53, 0, −0.22), is forbidden or nearly so: its Kane energy 2|p|²/m is under 0.01 eV. No transition at that point up to 3.0 eV higher has a mean Kane energy of 1 eV.", "Some polarisation reaches 1 per μm at 2.75 eV, and at 3.03 eV all of them do, a spread of 0.28 eV. The first polarisation lies along b and the last perpendicular to the ab plane, 90° apart.", "Up to 10 eV, the mean ε₂, smoothed by 0.1 eV, has peaks of 1.6 at 3.0 eV, 3.0 at 5.4 eV and 6.2 at 8.4 eV.", "The mean index rises by 0.1137 from 656 to 486 nm, for an Abbe number of 10.7, which doesn't count, since the crystal absorbs at or near those wavelengths.", "Sunlight (AM1.5G) offers 4.2 mA/cm² above the band gap of 2.68 eV, of which a film 500 nm thick on a mirror, with no reflection at its front, absorbs 2.9 by direct transitions. With only the radiative loss of a perfect absorber with that gap, a film's efficiency would be 6.4%. That is as uncertain as the absorption near the edge.", "The shift exceeds the gap that it corrects, so the strength of the absorption near the edge is uncertain. Where that absorption is strong, the index is uncertain too, even at long wavelengths. In a magnet one shift for all transitions is crude, and those within an ion's own shell, which colour many such crystals, are missing. If p, d or f levels of Sb form a band edge, spin–orbit coupling mixes them, which can brighten a weak or forbidden transition, though not one that parity forbids, and can shrink the spread between polarisations.", "The remaining notes are on the crystal's structure and ground state.", "The crystal's relaxation began in space group P-31c with 18 atoms in the primitive cell, and didn't keep that symmetry.", "The magnetic order is undecided, since the lowest states are too close to rank with confidence.", "The gap depends on the order: in r²SCAN+U and on the same k-points, another state, with opposed spins and no net moment, has a gap that is 0.16 eV wider."]}, "run_times": {"this_property": ["HSE06 single point with band energies (18 atoms, 32 k-points, bands at 4 k-points, spin-polarised): 44 s on 16 vCPUs (AMD EPYC).", "r²SCAN+U single point with independent-particle optics (18 atoms, 240 k-points, 144 bands, k·p interpolation between the k-points, spin-polarised): 73 s on 16 vCPUs (AMD EPYC).", "r²SCAN+U single point with independent-particle optics (18 atoms, 240 k-points, 1 k-point for the optics, 43 empty bands, spin-polarised): 50 s on 16 vCPUs (AMD EPYC).", "Together these used 45 vCPU-minutes."]}}